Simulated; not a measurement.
{"title": "A matched pair for the selective deposition of Mo: MoO₂Br₂, with BuSH as the inhibitor, on Mo(110) and on Si₃N₄", "precursor": "MoO₂Br₂ [dibromodioxomolybdenum]", "inhibitor": "BuSH [butanethiol]", "co-reactant": "H₂ [hydrogen]", "series": ["Selective deposition: each precursor, after BuSH [butanethiol], on two surfaces. The first is bare Mo(110), and the second is amorphous Si₃N₄ with 4.3 NH₂ and 4.3 NH per nm²", "Selective deposition: MoO₂Br₂ [dibromodioxomolybdenum], after each inhibitor, on two surfaces. The first is bare Mo(110), and the second is amorphous Si₃N₄ with 4.3 NH₂ and 4.3 NH per nm²"], "method": "Plane-wave PAW DFT, on periodic slabs. Learned potentials quenched any glass and proposed the poses and paths, and r²SCAN+rVV10 refined the lowest, so it gives the structures, bond lengths and charges. The other functionals' energies are single points on those structures, with hybrids only where the slab has a gap. A lower pose or path may exist, and only a few sorts of first reaction were searched. On a layer those were up to three sorts at what is left of the surface, and one attack on the inhibitor.", "known_errors": "Such calculations failed our test of whether they predict a measured selectivity. A kinetic rule, which we fixed beforehand, turned their energies into a call of growth on one surface, on the other, or with no selectivity. It was right for 22 of 50 published cases (44%), where always saying “no selectivity” is right for 25. Of the 25 selective cases it got 6 and had 3 backwards, and it called 9 of the other 25 selective. Where all the functionals agreed it was right for 19 of 38. On 24 further cases it got 11, as does that same guess. This tests the slabs, the energies and that rule together, and says nothing of any one energy's accuracy. The simpler comparisons of rates that are given here weren't tested themselves, and neither they nor the methods' agreement should be read as a forecast of whether or where a film grows. Each surface is one small, ideal patch, which is taken to stay as it is. A rate is that of the most reactive site that was found, however scarce, so a face with few such sites can seem as reactive as one with many. Steps, grain boundaries, dirt, later reactions, the precursor's decomposition in the gas and the growth of nuclei are left out, so a ratio of first steps' rates isn't a film's selectivity. This method's transition states missed our check against measurements: r²SCAN+rVV10 put 18 of 19, mostly of small molecules on silicon and metals, lower against the gas than experiments do, and was off by 0.38 eV on average (76% of their mean size, or 3.7 decades in a rate at 250 °C), and rev-vdW-DF2 by 0.30 eV (59%). A second check judged r²SCAN+rVV10's mean errors by pass marks that we fixed beforehand. Its measurements are mostly of small molecules, and its desorptions mostly of weakly bound ones, near 200 K. The 55 free-energy barriers to desorption from metals were 22% off, mostly too high, which passes, but is no better than guessing one value for all (rev-vdW-DF2 was 30% off, mostly too low, and misses). Without Au and Ag r²SCAN+rVV10's error is 32%, which would miss. The 31 on bare oxides and graphite were 18% off, which passes (rev-vdW-DF2 was 29% off, and misses). The 20 prefactors of desorption were 1.5 decades off, mostly too high, which only just passes, but is no better than guessing one value for all. The 16 free-energy barriers to a first reaction on metals were 26% off, mostly too low, which misses (rev-vdW-DF2 was 26% off, mostly too low, and misses). The 14 free-energy barriers to a layer's decomposition on metals were 51% off, mostly too high, which misses, and is no better than guessing one value for all (rev-vdW-DF2 was 50% off, and misses). The worst was four times too high, in a perfect layer that left its fragments no free site, and 3 more layers gave no value. The 10 chances that a precursor reacts at a collision were 4.2 decades off, too high in 8, which misses, and is no better than guessing one value for all (rev-vdW-DF2 was 4.0 decades off, too high in 8, and misses). About half of those references are our estimates from the dose that saturates a face, whereas the calculation is for its best site. The 12 chances that H₂ or CH₄ reacts at a collision with a metal were 1.6 decades off, too high in 12, which passes (rev-vdW-DF2 was 1.0 decades off, too high in 10, and passes). The 43 full layers' densities were 27% off, which misses. On metals the outcome was right for 42 of 43 molecules that react on heating, and 18 of 27 that leave whole, which misses. Another 5 of its slowest cases hadn't ended. No rate was checked for a precursor of Mo, Ru or Hf, on a native oxide, or for any precursor on a layer. The Si₃N₄ slab isn't in its lowest form. The values here count from the slab as it was prepared, unless they say otherwise.", "definitions": "Energies are electronic ones, in eV, with no zero-point term. A binding energy, a top and a reaction energy count from the surface and the molecule apart, and are negative where they lie lower. A reaction's top is its highest saddle, or what stands in for one, and its products may lie higher still. Its barrier is that top above the whole molecule's bound state, as it's given. No barrier was searched between that state and the gas or a path's start, so the desorption barrier is taken as the binding's size. A reaction's values are those of the site where its path was followed, and its product may lie lower at another. A table of the fastest reaction's rates takes each method's own fastest at each temperature. But on a layer each reaction's way in from the gas was followed too, and gives the top where it's the harder step. A layer's loss counts from the intact layer, with any co-reactant apart. It's that of one of the better-held molecules, so a weaker one may go sooner, and the last ones later. A method that has no value for it is given r²SCAN+rVV10's in the fates. Those and the uptakes are a freshly dosed layer's, before any co-reactant. A star marks what is bound to the surface, and ·H a molecule or ligand that has taken up a hydrogen.", "rates": {"about": "Rates are by transition-state theory, from each named method's energies on r²SCAN+rVV10's structures, with a value for each temperature. The spread is the range of the methods' logarithms. rev-vdW-DF2 and optB88-vdW are close kin, so their agreement shows little. Gases are ideal, with their translation, rigid rotation, symmetry number and spin. Calculated vibrations are r²SCAN+rVV10's harmonic ones, of the whole molecule and of the surface's light atoms that it engages. A small imaginary one counts as real, and any under 50 cm⁻¹ is raised to that. Vibrations from the clean face are r²SCAN+rVV10's harmonic ones for the same sort of state without the inhibitor, so they leave out any entropy that crowding takes. Estimated vibrations come from a rule of ours, which turns a gas's rigid motions into soft vibrations and is fitted to calculated ones, so their prefactors are only typical ones. On 919 calculated states, most of them outside that fit, it misses the free energy's thermal part by 12% on average (about 13-fold in a rate at 280 °C), and by far more with bulky ligands, so it's shifted to match a like calculated state where there is one. Every site is taken to cover 0.2 nm², to match the calculated one, to ignore its neighbours and to trap each molecule that strikes it while it's empty. Desorption follows from that by detailed balance. “At once” marks a constant over kT/h, about 10¹³ s⁻¹, where this theory fails and no spread is given. A reaction's rate is how fast an unreacted site is converted for good, if that were its only reaction. A product can fall back until its by-product leaves, or until a further step uses it up, which is assumed to take a second. Only the time that a site spends unreacted is counted, so a rate can exceed that step's. A reaction with no barrier, whose product lies below the bound molecule, is taken straight from the gas, with no wait as that molecule, so its rate is an upper limit. A layer's group that leaves as a molecule counts as lost only once it's in the gas. An H atom that splits off an arriving molecule on a metal is assumed not to return. The rate includes the wait for a molecule, so it can't exceed the collisions, and methods that all reach that limit may still differ on the barrier. Tunnelling, other conformers and a weakly bound molecule's free gliding are left out, so the spread isn't the whole error. These are single steps on an ideal face, and not rates of growth.", "celsius": [250, 400, 550], "pressures_Pa": {"precursor": 10, "inhibitor": 100, "co-reactant": 100}}, "surfaces": {"Mo(110)": {"is": "bare Mo(110)", "work_function_eV": {"r²SCAN+rVV10": 4.74}}, "Si₃N₄": {"is": "amorphous Si₃N₄ with 4.3 NH₂ and 4.3 NH per nm²", "note": "This is one patch of 1.2 nm² of one glass, whose sites differ from each other and from other patches'. Its top has tetrahedra that share an edge, which may be unusually reactive.", "slab's_band_edges_from_the_vacuum_eV": {"r²SCAN+rVV10": {"highest_filled": -4.53, "lowest_empty": -0.76}, "HSE06-D3(BJ)": {"highest_filled": -5.15, "lowest_empty": -0.75}}}}, "precursor_on_the_clean_surfaces": {"Mo(110)": {"cell": "1.12 nm², 64 atoms before the gas, 3×3 k-points and 540 eV", "doubts": ["Some of these results are doubtful; see the notes after them."], "whole_molecule": {"held_by": "4 bonds between its Mo and the face's Mo, 5 bonds between its O and the face's Mo and 5 bonds between its Br and the face's Mo", "shortest_distances_Å": {"its Mo to the face's Mo": 2.29, "its O to the face's Mo": 2.05, "its Br to the face's Mo": 2.72}, "its_most_stretched_bond": "Mo–O, by 23%", "bader_charge_of_the_bound_molecule_e": -2.35, "binding_energy_eV": {"r²SCAN+rVV10": -5.66, "rev-vdW-DF2": -5.09, "optB88-vdW": -5.04, "spread": "0.62 eV (11%)"}, "vibrations": "calculated", "desorption": {"log10_prefactor_per_second_at_400_C": 18.0, "log10_rate_constant_per_second": {"r²SCAN+rVV10": [-35.5, -23.5, -16.0], "rev-vdW-DF2": [-30.0, -19.3, -12.5], "optB88-vdW": [-29.5, -18.9, -12.2], "spread": [6.0, 4.6, 3.8]}}}, "fastest_reaction_by_r²SCAN+rVV10_at_400_C": {"equation": "MoO₂Br₂ → MoBr* + O* + O* + Br*, in which further bonds part too", "doubts": ["Some of these results are doubtful; see the notes after them."], "sort": "scission of its Mo–Br bond", "bader_charge_of_the_gas's_atoms_at_its_end_e": -2.98, "reaction_energy_eV": {"r²SCAN+rVV10": -6.62, "rev-vdW-DF2": -5.99, "optB88-vdW": -5.91, "spread": "0.71 eV (11%)"}, "vibrations": "calculated", "notes_on_the_results": {"doubts": ["No barrier was found on the path to its product, so its rate is an upper limit.", "Bonds other than its own changed too, and the energies include that.", "Its reaction energy is that of a lower form of the product, to which no way was calculated."]}}, "other_reactions": [{"equation": "MoO₂Br₂ → MoOBr₂* + O*", "doubts": ["Some of these results are doubtful; see the notes after them."], "r²SCAN+rVV10": {"reaction_energy_eV": -6.07}, "notes_on_the_results": {"doubts": ["At 400 °C its product mostly falls back.", "Its saddle is DFT's version of a proposed path's top, and wasn't joined to the reactants and the product, so a higher one may lie on the way."]}}], "notes_on_the_results": {"doubts": ["The bound molecule has a bond far longer than in the gas (Mo–O, by 23%), so it's only loosely called whole."]}}, "Si₃N₄": {"cell": "1.16 nm², 105 atoms before the gas, 1×1 k-points and 540 eV", "whole_molecule": {"held_by": "1 bond between its Mo and the face's N and 2 hydrogen bonds between its O and the face's H", "shortest_distances_Å": {"its Mo to the face's N": 2.26, "its O to the face's H": 2.25}, "its_most_stretched_bond": "Mo–Br, by 6%", "bader_charge_of_the_bound_molecule_e": -0.24, "binding_energy_eV": {"r²SCAN+rVV10": -1.52, "rev-vdW-DF2": -1.35, "optB88-vdW": -1.52, "HSE06-D3(BJ)": -1.79, "spread": "0.44 eV (29%)"}, "vibrations": "calculated", "desorption": {"log10_prefactor_per_second_at_400_C": 17.8, "log10_rate_constant_per_second": {"r²SCAN+rVV10": [4.6, 7.6, 9.4], "rev-vdW-DF2": [6.3, 8.9, 10.5], "optB88-vdW": [4.6, 7.5, 9.4], "HSE06-D3(BJ)": [2.0, 5.5, 7.7], "spread": [4.3, 3.4, 2.8]}}}, "fastest_reaction_by_r²SCAN+rVV10_at_400_C": {"equation": "N–H* + MoO₂Br₂ → N–MoO₂Br* + HBr (one of its paths)", "sort": "exchange of its Br with the face's N–H", "lengths_at_its_top_Å": {"N–H, parting": 2.17, "Mo–Br, parting": 4.52, "Mo–N, forming": 2.0}, "reaction_energy_with_the_by_product_in_the_gas_eV": {"r²SCAN+rVV10": -0.35, "rev-vdW-DF2": -0.3, "optB88-vdW": -0.39, "HSE06-D3(BJ)": -0.64, "ωB97M-V": -0.5, "spread": "0.34 eV (97%)"}, "desorption_barrier_of_the_by_product_eV": {"r²SCAN+rVV10": 1.13, "rev-vdW-DF2": 1.03, "optB88-vdW": 1.08, "HSE06-D3(BJ)": 1.24, "ωB97M-V": 1.05, "spread": "0.21 eV (19%)"}, "vibrations": "calculated", "log10_prefactor_per_second_at_400_C": 13.8, "notes_on_the_results": {"doubts": ["Bonds other than its own changed too, and the energies include that.", "At its path's end the HBr has given its proton to another atom, so its desorption energy includes its forming again."]}}, "other_reactions": [{"equation": "N–H* + MoO₂Br₂ → N–MoOBr₂(OH)*", "no_result": "DFT followed it, but its top, its product or its rate was unsound, so its values are left out. As calculated it wasn't clearly faster than those that are given, though it might be."}, {"equation": "N–H* + MoO₂Br₂ → N–MoO₂Br* + HBr (one of its paths)", "r²SCAN+rVV10": {"reaction_energy_with_the_by_product_in_the_gas_eV": -0.06, "the_same_with_the_product_settled_to_a_lower_form_which_the_rates_do_not_use_eV": -0.19}, "notes_on_the_results": {"doubts": ["At its path's end the HBr has given its proton to another atom, so its desorption energy includes its forming again."]}}, {"equation": "MoO₂Br₂ → MoO₂Br₂*, with new covalent bonds", "doubts": ["Some of these results are doubtful; see the notes after them."], "r²SCAN+rVV10": {"reaction_energy_eV": -1.52}, "notes_on_the_results": {"doubts": ["At 400 °C its product mostly falls back.", "Its reaction energy is that of a lower form of the product, to which no way was calculated."]}}]}}, "inhibitor_on_the_clean_surfaces": {"Mo(110)": {"cell": "1.12 nm², 64 atoms before the gas, 3×3 k-points and 510 eV", "whole_molecule": {"held_by": "2 bonds between its S and the face's Mo", "shortest_distances_Å": {"its S to the face's Mo": 2.42}, "bader_charge_of_the_bound_molecule_e": -0.24, "binding_energy_eV": {"r²SCAN+rVV10": -2.05, "rev-vdW-DF2": -1.85, "optB88-vdW": -1.84, "spread": "0.21 eV (10%)"}, "vibrations": "calculated", "desorption": {"log10_prefactor_per_second_at_400_C": 17.8, "log10_rate_constant_per_second": {"r²SCAN+rVV10": [-0.9, 3.3, 5.9], "rev-vdW-DF2": [1.0, 4.8, 7.1], "optB88-vdW": [1.1, 4.9, 7.2], "spread": [2.0, 1.6, 1.3]}}}, "fastest_reaction_by_r²SCAN+rVV10_at_400_C": {"equation": "BuSH → C₄H₉S* + H*", "sort": "a reaction in which its S–H bond parts", "lengths_at_its_top_Å": {"S–H, parting": 1.41}, "bader_charge_of_the_gas's_atoms_at_its_end_e": -1.1, "vibrations": "calculated and estimated", "log10_prefactor_per_second_at_400_C": 12.4}, "other_reactions": [{"equation": "BuSH → SBu* + H*, by S–H scission"}, {"equation": "BuSH → C₄H₉S* + H*, by C–H scission"}]}, "Si₃N₄": {"cell": "1.16 nm², 105 atoms before the gas, 1×1 k-points and 510 eV", "whole_molecule": {"held_by": "1 hydrogen bond between its H and the face's N and 1 hydrogen bond between its S and the face's H", "shortest_distances_Å": {"its H to the face's N": 2.03, "its S to the face's H": 2.5}, "bader_charge_of_the_bound_molecule_e": -0.04, "binding_energy_eV": {"r²SCAN+rVV10": -0.77, "rev-vdW-DF2": -0.71, "optB88-vdW": -0.87, "HSE06-D3(BJ)": -0.88, "ωB97M-V": -0.77, "spread": "0.17 eV (22%)"}, "vibrations": "calculated", "desorption": {"log10_prefactor_per_second_at_400_C": 17.1, "log10_rate_constant_per_second": {"r²SCAN+rVV10": [10.9, 12.3, 13.2], "rev-vdW-DF2": [11.5, 12.8, "at once"], "optB88-vdW": [9.9, 11.6, 12.6], "HSE06-D3(BJ)": [9.8, 11.5, 12.5], "ωB97M-V": [10.9, 12.3, 13.2], "spread": [1.7, 1.3, null]}}}, "fastest_reaction_by_r²SCAN+rVV10_at_400_C": {"equation": "NH₂* + BuSH → SBu* + NH₃", "sort": "condensation of its S–H with the face's N–H group", "lengths_at_its_top_Å": {"S–H, parting": 2.42, "H–N, forming": 1.02, "Si–S, forming": 2.84}, "reaction_energy_with_the_by_product_in_the_gas_eV": {"r²SCAN+rVV10": -0.19, "rev-vdW-DF2": -0.22, "optB88-vdW": -0.29, "HSE06-D3(BJ)": -0.34, "ωB97M-V": -0.2, "spread": "0.15 eV (79%)"}, "the_same_with_the_product_settled_to_a_lower_form_which_the_rates_do_not_use_eV": {"r²SCAN+rVV10": -0.32, "rev-vdW-DF2": -0.33, "optB88-vdW": -0.42, "HSE06-D3(BJ)": -0.46, "ωB97M-V": -0.36, "spread": "0.14 eV (44%)"}, "desorption_barrier_of_the_by_product_eV": {"r²SCAN+rVV10": 0.54, "rev-vdW-DF2": 0.51, "optB88-vdW": 0.57, "HSE06-D3(BJ)": 0.56, "ωB97M-V": 0.55, "spread": "0.06 eV (11%)"}, "vibrations": "calculated", "log10_prefactor_per_second_at_400_C": 11.5}, "other_reactions": [{"equation": "BuSH → SBu* + H*, by S–H scission, opening one of the face's Si–N bonds", "notes_on_the_results": {"doubts": ["At 400 °C its product mostly falls back."]}}]}}, "inhibitor_layers": {"Mo(110)": {"form": "a layer of C₄H₉S from BuSH, held by S–Mo bonds (BuSH → C₄H₉S* + ½ H₂)", "molecules_in_the_cell": 9, "molecules_per_nm2": 5.9, "height_Å": 7.8, "bonds_to_the_face": {"S–Mo": {"for_each_molecule": 3.0, "mean_Å": 2.52}}, "share_of_the_face_hidden_from_above": 1.0, "widest_opening_from_above_Å": 0.0, "widest_opening_with_one_missing_Å": 0.5, "energy_of_adding_the_first_eV": {"r²SCAN+rVV10": -3.02, "rev-vdW-DF2": -2.81, "optB88-vdW": -2.8, "spread": "0.22 eV (7%)"}, "loss_by_heat": {"equation": "C₄H₉S* → C₄H₉* + S*", "doubts": ["Some of these results are doubtful; see the notes after them."], "reaction_energy_eV": {"r²SCAN+rVV10": -0.21, "rev-vdW-DF2": -0.24, "optB88-vdW": -0.14, "spread": "0.10 eV (48%)"}, "vibrations": "calculated and estimated", "notes_on_the_results": {"doubts": ["By r²SCAN+rVV10 at 400 °C its product mostly falls back, so its rate of crossing is an upper limit on its decomposing by this path.", "In C₄H₉S* → C₄H₉* + S* nothing was followed to the gas. Its products were reached by no joined path, and may still lie far above their lowest places. So the molecule may decompose nearly as fast as it crosses that top.", "Its reaction energy is that of a lower form of the product, to which no way was calculated.", "The layer is crowded, in that its weakest molecule gains 0.7 eV less than a lone one in r²SCAN+rVV10. Any one molecule's loss can relieve that, so a fast loss may only thin the layer."]}}, "loss_by_H₂": {"equation": "C₄H₉S* + H₂ → BuSH + H*", "doubts": ["Some of these results are doubtful; see the notes after them."], "reaction_energy_with_the_by_product_in_the_gas_eV": {"r²SCAN+rVV10": 1.88, "rev-vdW-DF2": 1.78, "optB88-vdW": 2.0, "spread": "0.22 eV (12%)"}, "vibrations": "calculated", "log10_rate_per_molecule_per_second": {"r²SCAN+rVV10": [-10.2, -4.6, -2.1], "rev-vdW-DF2": [-7.8, -3.8, -1.6], "optB88-vdW": [-9.7, -5.4, -2.9], "spread": [2.4, 1.6, 1.3]}, "notes_on_the_results": {"doubts": ["Its saddle is that of one stage of the reaction, and wasn't joined to the reactants and the product, so a higher one may lie on the way.", "The saddle relaxes back to a split H₂, whose energy is known only in r²SCAN+rVV10. The other methods' rates shift that by their median difference in 35 like losses on this face.", "This is of H₂'s binding. No bound state of the whole molecule was found.", "The layer is crowded, in that its weakest molecule gains 0.7 eV less than a lone one in r²SCAN+rVV10. Any one molecule's loss can relieve that, so a fast loss may only thin the layer."]}}}, "Si₃N₄": {"height_Å": 4.0, "bonds_to_the_face": {"S–Si": {"for_each_molecule": 1.0, "mean_Å": 2.16}}, "share_of_the_face_hidden_from_above": 0.75, "widest_opening_with_one_missing_Å": 5.9, "face's_protons_left_in_the_cell": {"N–H": 9}, "energy_of_adding_the_first_eV": {"r²SCAN+rVV10": -0.42, "rev-vdW-DF2": -0.42, "optB88-vdW": -0.54, "HSE06-D3(BJ)": -0.61, "ωB97M-V": -0.45, "spread": "0.19 eV (45%)"}, "notes_on_the_results": {"doubts": ["By r²SCAN+rVV10 this form wouldn't be taken up in 100 s at 100 Pa and then stay for a second, between 100 and 300 °C, so the layer may not form."]}}}, "precursor_on_a_full_layer": {"Mo(110)": {"note": "These take the layer as given, though r²SCAN+rVV10 doesn't show it to stay at 250 or 400 or 550 °C.", "cell": "1.54 nm², with 214 atoms in the slab and its layer, 2×2 k-points and a cutoff of 540 eV", "doubts": ["Some of these results are doubtful; see the notes after them."], "whole_molecule": {"held_by": "the charge that it has traded with the surface, with no bond or hydrogen bond, going by distances", "shortest_distances_Å": {"its Mo to an inhibitor's H": 3.07}, "height_of_its_Mo_above_the_undisturbed_layer's_highest_heavy_atom_Å": 2.9, "bader_charge_of_the_bound_molecule_e": -0.45, "binding_energy_eV": {"r²SCAN+rVV10": -0.83, "rev-vdW-DF2": -0.68, "optB88-vdW": -0.82, "spread": "0.15 eV (18%)"}, "vibrations": "estimated", "desorption": {"log10_prefactor_per_second_at_400_C": 17.0, "log10_rate_constant_per_second": {"r²SCAN+rVV10": [10.3, 11.8, 12.7], "rev-vdW-DF2": [11.8, 13.0, "at once"], "optB88-vdW": [10.4, 11.9, 12.8], "spread": [1.5, 1.2, null]}}}, "notes_on_the_results": {"doubts": ["The whole precursor also has a lower state between the inhibitors. In r²SCAN+rVV10 it lies at -1.76 eV from the gas, and a held structure on that way in at +1.44. The rates don't wait in it, and so may be too high where it's cool.", "The bound precursor is partly or wholly an ion, with no bond to the face or the layer. Such ions repel, so this binding holds only for about one to a cell, and doesn't show that they would fill the sites. No hybrid checked that transfer of charge, which semilocal functionals tend to overstate."]}}, "Si₃N₄": "It wasn't calculated, since this layer isn't shown to stay at any of these temperatures, by any of the methods."}, "precursor_on_a_layer_with_one_molecule_missing": {"Si₃N₄": "It wasn't calculated, since this layer isn't shown to stay at any of these temperatures, by any of the methods."}, "comparison": {"about": "These are calculated steps on ideal slabs, and no forecast of whether or where a film grows, even where the methods agree. A rule that we built on such steps called 22 of 50 published cases of selective deposition rightly (44%), where always saying “no selectivity” gets 25. What follows comes from the same states as the rates above. The precursor's uptake is how often an empty site gains it for at least a second. Where the bound molecule stays that long, every collision is assumed to count, less any that a calculated saddle before that state turns back. Otherwise it's the collisions times the chance of its likeliest reaction that leaves its central atom there. It has a range where a product can fall back or carry that atom off, or where the whole molecule, if it ignored its neighbours, would fill most sites but leaves within a second, as the further step that uses that state up takes a second or no time. Where r²SCAN+rVV10 has a by-product leave within that second, its calculated exit is the further step, and gives no range. By our own criterion the inhibitor stays where a lone molecule takes the layer's form within 100 s at 100 Pa, and then can't return to the gas within a second. A form that loses an H to a metal, or an acidic one to a bare metallic nitride's N or a metal's adsorbed O (whose hop to the metal is assumed), stays instead unless it's over 0.2 eV uphill in free energy, with that H adsorbed or gone as H₂ at 0.1 Pa, and always where we lack the H's energy. The layer is then taken to be complete, unless heat removes one of its molecules, or takes one over the top of a scission on a metal (other than a β hydrogen's), within a second, which may only thin it, and the precursor then has no rate. Nor has it where a form that wouldn't last crosses such a top, or loses one of two fragments other than H, sooner than it returns to the gas. Otherwise, where no form stays the surface is taken to be clean, though a few molecules may still break there, and where only another form does, whose layer wasn't calculated, the precursor has no rate. A layer is full by our own cut-off on what a further molecule gains, and a missing molecule's site is as it was before the inhibitor came. Further bonds, cross-links and reactions of a molecule's leftover ligands are left out, and only a few sorts of loss were searched. A form that has given off a by-product is assumed not to return, though on a hydroxylated oxide it might, by taking a neighbouring OH's proton.", "the_inhibitor's_fate": {"Mo(110)": {"r²SCAN+rVV10": ["thins or decomposes", "thins or decomposes", "thins or decomposes"], "rev-vdW-DF2": ["thins or decomposes", "thins or decomposes", "thins or decomposes"], "optB88-vdW": ["thins or decomposes", "thins or decomposes", "thins or decomposes"]}, "Si₃N₄": {"r²SCAN+rVV10": ["reacts too slowly to stay", "reacts too slowly to stay", "reacts too slowly to stay"], "rev-vdW-DF2": ["reacts too slowly to stay", "reacts too slowly to stay", "reacts too slowly to stay"], "optB88-vdW": ["reacts too slowly to stay", "reacts too slowly to stay", "reacts too slowly to stay"], "HSE06-D3(BJ)": ["reacts too slowly to stay", "reacts too slowly to stay", "reacts too slowly to stay"], "ωB97M-V": ["reacts too slowly to stay", "reacts too slowly to stay", "reacts too slowly to stay"]}}, "log10_of_the_precursor's_uptake_on_Mo(110)_over_that_on_Si₃N₄": {"without the inhibitor": {"r²SCAN+rVV10": [0.0, 0.0, 0.2], "rev-vdW-DF2": [0.0, 0.1, 0.3], "optB88-vdW": [0.0, 0.0, 0.1], "spread": [0.0, 0.1, 0.2]}}, "at_400_C": {"without the inhibitor": "By r²SCAN+rVV10, on Mo(110) the precursor binds by 5.7 eV and stays, and is assumed to be taken up at every collision, which is an upper limit, as any barrier on its way in is left out. On Mo(110) its bound state already has a bond far longer than in the gas, and so is partly reacted. On Si₃N₄ the precursor is taken up by reacting (N–H* + MoO₂Br₂ → N–MoO₂Br* + HBr (one of its paths)), at about 10^4 s⁻¹. Its calculated uptake is within tenfold on the two by all 3 methods. It's over 1 s⁻¹ on both by all 3 methods."}}, "run_times": {"about": "Measured hours of all the calculations that this pair draws on, most of which other records share. A card is a GPU.", "programs": ["dft", "dft", "PET-MAD-S 1.6.0", "dft-python", "simple-dftd3 1.7"], "r²SCAN+rVV10": {"core_hours": 2063.13, "card_hours": 0.01}, "rev-vdW-DF2": {"core_hours": 262.22}, "optB88-vdW": {"core_hours": 254.96}, "HSE06-D3(BJ)": {"core_hours": 5.65, "card_hours": 0.14}, "ωB97M-V": {"core_hours": 8.47, "card_hours": 0.18}, "searches, and other runs": {"core_hours": 821.77, "card_hours": 0.25}}}